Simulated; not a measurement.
{"formula": "HgNi2Br6", "space_group": "P-31m", "property": "effective masses", "method": {"name": "r²SCAN+U+rVV10 without spin–orbit coupling or phonons, as the bare bands' conductivity masses, averaged over each edge's carriers at 300 K", "program": "The DFT code and BoltzTraP2 26.3.1"}, "notes": ["A carrier's mass is the harmonic mean over directions.", "The distance to the next band is the least at one k-point, among the states within 0.1 eV of the edge.", "Spin–orbit coupling on its heavy atoms can change the masses markedly.", "The moments are held in their order, which a real crystal may have lost at 300 K. Another order, even of nearly the same energy, can halve or double a heavy mass.", "These masses can depend strongly on the U, and with the same U two codes differed by a quarter in one of our tests. Real carriers in such a crystal may hop as small polarons, which are left out.", "The remaining notes are on the crystal's structure and ground state.", "In our tests on five chlorides and bromides, the gap in r²SCAN with a U was up to 1.5 eV too narrow.", "With spin–orbit coupling a gap in r²SCAN+U+rVV10 is usually too narrow, so it needn't be nearer the real one than the gap without.", "r²SCAN+U+rVV10 can choose the wrong magnetic order, or give one to a crystal that really has none."], "caution": "Some of these results are doubtful; see the notes after them.", "values": {"electron_mass_mₑ": 20, "electron_masses_by_direction_mₑ": {"in the ab plane": 15, "along c": 50}, "electron_density_of_states_mass_mₑ": 19, "effective_density_of_conduction_states_at_300_K_per_cm3": 2.2e+21, "distance_to_the_next_conduction_band_of_its_spin_eV": 0.0, "hole_mass_mₑ": 1.5, "hole_masses_by_direction_mₑ": {"in the ab plane": 1.4, "along c": 2.0}, "hole_density_of_states_mass_mₑ": 6.0, "effective_density_of_valence_states_at_300_K_per_cm3": 3.7e+20, "distance_to_the_next_valence_band_of_its_spin_eV": 0.0}, "structure": {"cell": {"a": 6.569, "c": 6.219}, "sites": [["Hg", "1a", 0, 0, 0], ["Ni", "2c", "1/3", "2/3", 0], ["Br", "6k", 0.3599, 0, 0.2377]], "relaxed_in": "r²SCAN+U+rVV10 (U = 2.4 eV on Ni)", "starting_structure": "a calculated one from the Alexandria database"}, "ground_state": {"method": "r²SCAN+U+rVV10", "program": "dft", "energy_above_hull_meV_per_atom": 26, "magnetic_order": "antiferromagnetic"}, "notes_on_the_results": {"notes": ["The magnetic cell is twice as large as the crystal's primitive cell. That folds the bands, so the next band can be the same one, brought from another wavevector."], "on_the_method": {"known_error": "We have no test on magnets or on bands as narrow as its electrons', whose masses depend strongly on the functional and the U, and whose real carriers often hop as small polarons."}}, "run_times": {"this_property": ["r²SCAN+U+rVV10 single point with band energies, 7 runs (18 atoms, 96 k-points, spin-polarised): from 15 s (bands at 2 k-points) to 3.5 min (bands at 320 k-points) on 16 vCPUs (Intel Xeon), summing to 11 min.", "BoltzTraP2, band interpolation and Boltzmann transport (18 atoms, 20 bands, 412 irreducible k-points): 21 s on 4 vCPUs (Intel Xeon).", "Together these used 2.9 vCPU-hours."]}}